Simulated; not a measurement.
{"material": "amorphous Hf₃₉Zr₃₃Al₂₈ oxide", "family": "amorphous high-κ oxides", "design": {"base": "Hf", "second": "Al", "second_percent": 28, "third": "Zr", "third_percent": 33, "fourth": null, "fourth_percent": 0, "nitrogen": 0}, "nominal_atomic_percent": {"Al": 9.79, "Hf": 13.64, "O": 65.03, "Zr": 11.54}, "method": "One cell of this glass, which learned potentials quenched from the melt and DFT then relaxed. One cell's values scatter about the glass's. Springs kept the hot anions from pairing. So fast a quench leaves more disorder than a real glass has, and the composition may really crystallise or unmix. VASP then calculated the cells in r²SCAN+rVV10 at one k-point, without spin. A cell counts as relaxed if no force is over 0.15 eV/Å. A learned potential proposes how the ions follow a strain or a field, and directions in which it slides are pinned. That can leave one cell's modulus a fifth too high. The moduli are Voigt's averages, an upper bound. Neighbours are counted within 1.32 times the cation's usual distance to its three nearest anions, and their means are over the cations. The mean bond length averages each kind of bond's median. The formation energy is from the elements' crystals and molecules, whose runs had their own cutoff and k-meshes, with no correction. The electrons' responses are plain r²SCAN's. The spectrum is of independent electrons on a finer mesh, with the empty bands raised by HSE06's shift. Tauc's line is fitted where α is 30,000 to 200,000 per cm, and no gap is given where it ends well below the cells' lowest transitions. The index is at 633 nm, from ε∞ in a finite field, with that spectrum's dispersion.", "check_against_measurements": {"summary": "Against measurements on dense films and bulk glasses of oxides and oxynitrides, this method's mean error, and its root-mean-square error in a change, were: density 1% low and 5% (45 cases); Young's modulus 18% low and 21% (29 cases); index 1% high and 3% (34 cases); dielectric constant κ 3% low and 37% (76 cases); Tauc gap 13% low and 23% (31 cases, and 1 with no value). Over amorphous materials of all sorts, they were 1% high and 2% for 50 bond lengths, and 1% high and 13% for 53 coordination numbers. No formation energy or thermal conductivity was compared.", "properties": {"density": {"bar": "met", "least_change_taken_as_resolved": "12%"}, "Young's modulus": {"bar": "missed, with an error in a change of 21% (23% among films), against a bar of 11% and 64% for predicting no change", "least_change_taken_as_resolved": "26%"}, "refractive index": {"bar": "missed, with an error in a change of 4.1% among films, against a bar of 3.5% and 19% for predicting no change", "least_change_taken_as_resolved": "7%"}, "dielectric constant κ": {"bar": "missed, with an error in a change of 37% (45% among films), against a bar of 15% and 90% for predicting no change", "least_change_taken_as_resolved": "57%"}, "Tauc gap": {"bar": "missed, with an error in a change of 23%, against a bar of 9% and 39% for predicting no change", "least_change_taken_as_resolved": "26%"}, "mean bond length": {"bar": "missed, with an error in a change of 2.7% among films, against a bar of 2% and 22% for predicting no change", "least_change_taken_as_resolved": "4%"}, "mean coordination number": {"bar": "missed, with an error in a change of 13% (15% among films), against a bar of 10% and 69% for predicting no change", "least_change_taken_as_resolved": "17%"}}}, "known_limit": "In the comparison with measurements, five of nine films with much La or Zr had a calculated κ of 1.6 to 1.8 times the measured one, though two of LaLuO₃ had a third too little. So a rise in κ that comes from adding either may not be real.", "atoms_in_the_cell": {"Al": 10, "Hf": 14, "O": 67, "Zr": 12}, "density_g_per_cm3": 6.607, "youngs_modulus_gpa": 137.311, "mean_coordination": 5.861, "mean_bond_length_angstrom": 2.042, "formation_energy_ev_per_atom": -3.564, "static_dielectric_constant": 15.893, "refractive_index": 2.029, "tauc_gap_ev": 5.294, "bulk_modulus_gpa": 118.558, "shear_modulus_gpa": 52.53, "electronic_dielectric_constant": 4.0, "hse06_gap_between_levels_at_gamma_ev": 5.237, "failures": [], "structure_from_the_learned_potential": {"cubic_cell_side_angstrom": 10.738, "positions_angstrom": {"Al": [[9.99, 4.576, 2.235], [4.744, 3.106, 9.162], [1.44, 6.676, 8.77], [5.309, 1.238, 5.375], [3.127, 3.029, 0.522], [2.457, 7.093, 6.171], [1.787, 9.748, 8.057], [4.746, 6.15, 3.927], [7.467, 6.088, 2.661], [10.431, 5.262, 9.991]], "Hf": [[2.07, 4.222, 3.679], [8.08, 10.397, 4.398], [5.27, 5.843, 0.512], [7.504, 5.923, 8.949], [3.13, 10.389, 0.02], [7.653, 3.268, 0.039], [3.22, 1.161, 3.07], [0.827, 9.867, 2.246], [1.889, 0.729, 5.77], [0.015, 1.926, 0.457], [0.013, 4.902, 6.215], [7.336, 0.468, 9.098], [7.151, 3.38, 7.062], [9.888, 1.297, 7.272]], "O": [[8.714, 8.655, 5.221], [5.545, 4.432, 8.158], [2.264, 2.323, 4.481], [2.756, 8.85, 6.383], [3.991, 10.375, 1.986], [0.514, 10.453, 6.88], [8.202, 4.014, 8.855], [9.356, 3.368, 6.353], [5.112, 9.589, 10.621], [9.245, 6.596, 9.921], [7.116, 5.185, 0.112], [7.95, 9.547, 10.462], [9.732, 4.097, 0.397], [6.991, 9.726, 2.687], [8.104, 7.741, 7.994], [4.228, 4.241, 10.576], [10.5, 2.051, 9.082], [3.104, 5.899, 3.118], [1.51, 0.155, 9.563], [1.538, 3.12, 10.541], [6.332, 2.269, 9.455], [4.695, 4.392, 4.657], [9.125, 10.401, 8.364], [0.258, 5.335, 8.254], [3.972, 7.269, 0.987], [6.683, 7.266, 1.527], [5.125, 1.726, 3.68], [0.97, 5.116, 2.113], [0.646, 8.273, 8.548], [2.854, 0.563, 7.511], [1.654, 10.626, 3.867], [10.705, 4.213, 4.213], [7.852, 1.523, 7.448], [5.281, 2.514, 6.566], [6.311, 10.495, 5.334], [0.834, 6.901, 5.551], [6.687, 6.539, 4.258], [3.264, 3.397, 8.117], [1.012, 7.926, 2.984], [9.279, 6.137, 5.487], [9.625, 9.522, 2.999], [7.268, 2.98, 4.936], [8.183, 1.216, 3.021], [9.286, 6.394, 2.674], [10.329, 2.649, 2.326], [9.493, 0.921, 5.207], [3.15, 9.046, 9.07], [8.153, 4.239, 2.755], [3.839, 0.224, 5.092], [1.207, 6.207, 10.463], [3.215, 3.1, 2.253], [8.525, 1.435, 0.114], [3.719, 1.724, 10.145], [5.768, 6.906, 9.51], [4.038, 6.646, 5.537], [1.907, 8.904, 0.842], [5.894, 10.324, 8.213], [6.241, 2.802, 1.337], [0.959, 2.29, 6.782], [7.31, 5.453, 6.931], [5.747, 8.141, 6.741], [5.629, 5.27, 2.464], [2.094, 4.695, 5.745], [10.347, 10.64, 0.812], [2.823, 6.391, 7.769], [1.849, 0.916, 1.402], [4.657, 8.118, 3.59]], "Zr": [[2.034, 6.856, 1.582], [5.048, 8.638, 8.741], [4.553, 9.001, 5.372], [7.501, 7.165, 6.0], [4.025, 4.58, 6.611], [5.422, 8.819, 1.787], [9.182, 2.697, 4.208], [8.434, 10.557, 1.443], [1.866, 2.022, 8.655], [6.122, 3.39, 3.209], [10.124, 7.521, 4.173], [9.406, 8.598, 9.188]]}}, "structure_relaxed_by_dft": {"cubic_cell_side_angstrom": 10.745, "positions_angstrom": {"Al": [[10.003, 4.567, 2.235], [4.756, 3.116, 9.182], [1.435, 6.691, 8.778], [5.322, 1.244, 5.386], [3.127, 3.052, 0.522], [2.464, 7.107, 6.178], [1.771, 9.775, 8.081], [4.755, 6.163, 3.926], [7.466, 6.083, 2.66], [10.436, 5.261, 9.991]], "Hf": [[2.087, 4.226, 3.683], [8.092, 10.394, 4.399], [5.276, 5.858, 0.505], [7.489, 5.914, 8.943], [3.131, 10.412, 0.023], [7.669, 3.265, 0.042], [3.229, 1.159, 3.074], [0.829, 9.86, 2.264], [1.888, 0.737, 5.769], [0.03, 1.896, 0.439], [0.022, 4.884, 6.212], [7.336, 0.466, 9.108], [7.166, 3.378, 7.055], [9.887, 1.296, 7.281]], "O": [[8.711, 8.647, 5.219], [5.569, 4.44, 8.191], [2.256, 2.322, 4.476], [2.765, 8.864, 6.388], [4.006, 10.386, 1.991], [0.516, 10.471, 6.897], [8.211, 4.011, 8.857], [9.35, 3.364, 6.356], [5.104, 9.594, 10.618], [9.247, 6.595, 9.916], [7.113, 5.18, 0.1], [7.937, 9.557, 10.469], [9.733, 4.106, 0.397], [7.001, 9.736, 2.688], [8.085, 7.736, 7.998], [4.226, 4.257, 10.584], [10.504, 2.058, 9.086], [3.112, 5.908, 3.121], [1.501, 0.191, 9.59], [1.538, 3.122, 10.55], [6.336, 2.264, 9.474], [4.692, 4.397, 4.648], [9.123, 10.4, 8.366], [0.263, 5.341, 8.255], [3.978, 7.281, 0.99], [6.692, 7.265, 1.522], [5.125, 1.73, 3.691], [0.976, 5.113, 2.122], [0.638, 8.293, 8.561], [2.848, 0.576, 7.524], [1.67, 10.621, 3.879], [10.718, 4.208, 4.217], [7.857, 1.525, 7.465], [5.29, 2.538, 6.562], [6.324, 10.51, 5.334], [0.85, 6.884, 5.551], [6.683, 6.535, 4.259], [3.281, 3.407, 8.126], [1.004, 7.919, 2.987], [9.289, 6.135, 5.508], [9.63, 9.525, 3.008], [7.27, 2.963, 4.932], [8.207, 1.21, 3.019], [9.289, 6.391, 2.68], [10.338, 2.646, 2.31], [9.495, 0.911, 5.216], [3.135, 9.078, 9.082], [8.163, 4.239, 2.756], [3.845, 0.239, 5.109], [1.202, 6.215, 10.469], [3.222, 3.1, 2.253], [8.545, 1.428, 0.112], [3.724, 1.737, 10.168], [5.767, 6.922, 9.517], [4.042, 6.652, 5.538], [1.919, 8.915, 0.857], [5.897, 10.329, 8.212], [6.256, 2.798, 1.348], [0.947, 2.306, 6.78], [7.289, 5.45, 6.918], [5.736, 8.151, 6.738], [5.631, 5.275, 2.456], [2.109, 4.685, 5.753], [10.364, 10.618, 0.81], [2.824, 6.406, 7.78], [1.849, 0.901, 1.416], [4.669, 8.121, 3.583]], "Zr": [[2.043, 6.865, 1.584], [5.033, 8.644, 8.729], [4.555, 9.017, 5.361], [7.499, 7.168, 6.008], [4.043, 4.591, 6.616], [5.433, 8.829, 1.775], [9.189, 2.687, 4.2], [8.452, 10.556, 1.447], [1.869, 2.047, 8.647], [6.118, 3.392, 3.214], [10.129, 7.508, 4.182], [9.395, 8.599, 9.199]]}}, "run_times": ["melt and quench on the learned potential PET-MAD-S 1.6 (with VASP's single points, to correct its pressure), 6 runs (100 to 103 atoms): 5,882 to 8,952 s each on 4 vCPUs (AMD EPYC).", "r²SCAN+rVV10 relaxation in VASP, 6 runs (100 to 103 atoms): 322 to 648 s each on 16 vCPUs (AMD EPYC, Intel Xeon).", "r²SCAN response to a field in VASP, 4 runs (100 to 103 atoms): 1,632 to 1,844 s each on 16 vCPUs (AMD EPYC).", "r²SCAN+rVV10 force constants in VASP, 4 runs (100 to 103 atoms): 478 to 656 s each on 16 vCPUs (AMD EPYC).", "r²SCAN+rVV10 elastic constants in VASP, 6 runs (100 to 103 atoms): 503 to 2,338 s each on 16 vCPUs (AMD EPYC).", "HSE06 levels in VASP, 4 runs (100 to 103 atoms): 171 to 383 s each on 16 vCPUs (AMD EPYC, Intel Xeon).", "r²SCAN optical spectrum in VASP, 4 runs (100 to 103 atoms): 631 to 853 s each on 16 vCPUs (AMD EPYC, Intel Xeon)."]}